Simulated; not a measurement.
{"formula": "La5InGe2", "space_group": "I4/mcm", "property": "relaxed structure and formation energy", "method": {"name": "r²SCAN", "program": "dft", "known_error": "On alloys and other crystals with few anions or none in our tests, it missed measured formation enthalpies by 0.05 eV per atom and volumes by 1.5% on average. Its competing phases and elements may have used any of our builds. Put on one zero, their energies agreed within 0.13 meV per atom in nine of ten, but about one magnetic run in fifty ended in another state."}, "notes": ["The hull is built from a list of measured and predicted phases of these elements, in the same method. Most of those were relaxed by a learned potential and then loosely by DFT, which in a few left the potential's cell as it was.", "The states at the Fermi level are averaged over about 0.1 eV.", "A label such as La1 counts that element's sites, in the structure's order.", "The formation energy is relative to double hcp La, tetragonal In and diamond Ge.", "Our list of phases has no other structure of this formula, so none was compared."], "caution": "Some of these results are doubtful; see the notes after them.", "structure": {"cell": {"a": 8.364, "c": 14.584}, "sites": [["La", "4c", 0, 0, 0], ["La", "16l", 0.1611, 0.6611, 0.1393], ["In", "4a", 0, 0, 0.25], ["Ge", "8h", 0.3549, 0.8549, 0]], "relaxed_in": "r²SCAN", "before_relaxation": {"source": "a calculated one from the Alexandria database", "space_group": "I4/mcm", "cell": {"a": 8.215, "c": 14.7}, "sites": [["La", "4c", 0, 0, 0], ["La", "16l", 0.172, 0.672, 0.1412], ["In", "4a", 0, 0, 0.25], ["Ge", "8h", 0.3738, 0.8738, 0]]}}, "values": {"formation_energy_eV_per_atom": -0.736, "energy_above_hull_meV_per_atom": 21, "cohesive_energy_eV_per_atom": 4.46, "band_gap_eV": 0.0, "states_at_fermi_level_per_eV_per_atom": 0.82, "unenhanced_sommerfeld_coefficient_mJ_per_K2_per_mol_of_atoms": 1.94, "density_g_per_cm3": 6.22, "volume_Å3_per_atom": 31.88, "magnetic_order": "ferromagnetic", "kind_of_order_is_decided_in_this_method": false, "net_moment_μB_per_formula_unit": 1.81, "dimensions_of_bonding": 3, "is_polar": false, "nearest_neighbours_Å": {"La–Ge": 3.06, "La–In": 3.53}, "neighbours": {"La1": "4 Ge at 3.21 Å, 2 In at 3.65 Å and 8 La at 3.74 Å", "La2": "3 Ge (1 at 3.06 and 2 at 3.27 Å), 2 In at 3.53 Å and 4 La (2 at 3.74, 1 at 3.81 and 1 at 3.85 Å)", "In": "10 La (8 at 3.53 and 2 at 3.65 Å)", "Ge": "8 La (2 at 3.06, 2 at 3.21 and 4 at 3.27 Å)"}, "shortest_distances_of_other_pairs_Å": {"Ge–Ge": 3.43}, "lowest_mixture_of_other_formulas": [{"formula": "La4Ge3", "space_group": "I-43d", "share_of_atoms": 0.583, "formation_energy_eV_per_atom": -0.974, "structure_is_by_analogy": true}, {"formula": "La3In", "space_group": "P6_3/mmc", "share_of_atoms": 0.25, "formation_energy_eV_per_atom": -0.392, "structure_is_by_analogy": true}, {"formula": "La5In3", "space_group": "I4/mcm", "share_of_atoms": 0.167, "formation_energy_eV_per_atom": -0.547, "structure_is_by_analogy": true}], "energy_above_that_mixture_meV_per_atom": 21}, "notes_on_the_results": {"notes": ["DFT reaches this structure both by itself and after a learned potential has taken the relaxation's first steps. No distortion of lower symmetry was looked for, except any that an order of spins or orbitals brings, so the crystal may be unstable against one.", "A rougher run with slight opposed spins ended close enough in energy to parallel spins that those may not be the lowest, so the kind of order isn't decided.", "The La₃In in the mixture lies 6 meV per atom below a measured form, which is in space group Pm-3m (COD 1538828).", "The relaxed crystal is itself among the listed phases, one from Alexandria.", "DFT often gives a metal weak moments that the real one lacks, so this one's may not be real."]}, "run_times": {"relaxation_and_ground_state": ["The learned potential PET-MAD, first guess at the structure, which DFT may not use (16 atoms): 13 s on 4 vCPUs (AMD EPYC).", "r²SCAN single point, 3 runs (16 atoms): from 21 s (5×5×5 k-mesh, light settings) to 41 s (16 k-points, spin-polarised) on 4 vCPUs (AMD EPYC), summing to 86 s.", "r²SCAN single point, 9 runs (16 atoms): from 14 s (200 k-points) to 99 s (5×5×5 k-mesh, spin-polarised, light settings) on 16 vCPUs (AMD EPYC), summing to 6.9 min.", "r²SCAN relaxation, 4 runs (16 atoms): from 16 s (75 k-points, 6 steps) to 31 s (75 k-points, spin-polarised, 5 steps) on 16 vCPUs (AMD EPYC), summing to 1.7 min.", "r²SCAN single point with band energies (16 atoms, 200 k-points, bands at 61 k-points, spin-polarised): 63 s on 16 vCPUs (AMD EPYC).", "Together these used 2.7 vCPU-hours."]}}